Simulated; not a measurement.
{"formula": "Tl2Sn2S3", "space_group": "C2/c", "property": "Bader charges", "method": {"name": "r²SCAN+rVV10, with Bader's analysis of the density", "program": "our DFT code", "known_error": "In our tests on over 100 crystals, our DFT code's and VASP's mean charges of an element differed by 0.01 e in the median, and by about 0.3 e at most, in perchlorates, where our DFT code's match a calculation with all the electrons."}, "notes": ["A Bader charge is not an oxidation state: in a salt it's usually smaller, and in an alloy it also counts how the atoms share the space.", "Our own script averages the atoms' charges, and gives any maximum of the density on a bond between two like atoms of a non-metal or metalloid to those atoms.", "The values leave out spin–orbit coupling.", "The remaining notes are on the crystal's structure and ground state.", "Without spin–orbit coupling, a narrow gap in r²SCAN+rVV10 of a compound of Sb, Te, Hg or Tl can be too wide as well as too narrow."], "structure": {"cell": {"a": 14.218, "b": 7.952, "c": 7.044, "beta": 106.02}, "sites": [["Tl", "8f", 0.1181, 0.1061, 0.015], ["Sn", "8f", 0.1202, 0.369, 0.4569], ["S", "4e", 0, 0.5877, 0.25], ["S", "8f", 0.2262, 0.4186, 0.1874]], "relaxed_in": "r²SCAN+rVV10", "starting_structure": "a calculated one from the Materials Project"}, "values": {"mean_charges_e": {"Tl": 0.54, "Sn": 0.98, "S": -1.01}, "mean_basin_volumes_Å3": {"Tl": 30.4, "Sn": 25.4, "S": 26.6}}, "ground_state": {"method": "r²SCAN+rVV10", "program": "our DFT code", "energy_above_hull_meV_per_atom": 0, "magnetic_order": "none"}, "run_times": {"this_property": ["Our DFT code, r²SCAN+rVV10 single point with Bader charges (14 atoms, 120 k-points): 14 s on 16 vCPUs (AMD EPYC)."]}}